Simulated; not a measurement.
{"formula": "Mg2SnSiAs4", "space_group": "I-4", "property": "point defect", "of": {"defect": "V on Sn's site"}, "method": {"name": "r²SCAN+rVV10 supercell at one k-point, searched from several starting structures in PBEsol, corrected for its size, and set against HSE06's band edges", "program": "VASP 6.6.1, with our DFT code for the band edges and the permittivity, and pydefect 0.10.1 for the correction", "known_error": "Twenty-nine levels of Ti to Cu, nearly all in tetrahedral semiconductors, were 0.2 eV from measured ones on average, but both in gaps of over 3.5 eV were 0.8 too high; formation energies were 0.5 eV off for Schottky and Frenkel pairs, nearly all in halides, and a like calculation of neutral oxygen vacancies was 0.8 eV off."}, "notes": ["Charges from +1 to −3 were calculated, in a supercell of 48 atoms whose images lie 11.0 Å apart. There, at one mean-value k-point, away from Γ, VASP relaxed 26 defect structures with PBEsol, and then, with r²SCAN+rVV10, the best at each charge that the defect held. A relaxation stops, often at its first step in the second functional, once it is predicted to gain under 4 meV more in the first or 8 meV in the second, and that gain is counted. One that runs out of steps may have up to 50 meV left. The size correction (after Kumagai and Oba) uses a static permittivity of 11.3 to 11.8 by axis.", "Where V has a partly filled d or f shell, its levels are less sure, since r²SCAN misplaces such a shell.", "The remaining notes are on the crystal's structure and ground state.", "The gap in r²SCAN+rVV10 is typically 20 to 30% too narrow, by our tests."], "caution": "Some of these results are doubtful; see the notes after them.", "values": {"host_band_gap_eV": 1.89, "stable_charges": [1, 0, -1], "transition_levels": [{"charges": "+1/0", "above_valence_band_eV": 0.15, "below_conduction_band_eV": 1.74}, {"charges": "0/-1", "above_valence_band_eV": 0.84, "below_conduction_band_eV": 1.05}], "formation_energy_with_fermi_level_at_valence_band_top_eV": {"+1": 1.41, "0": 1.56, "-1": 2.4, "-2": 4.6}, "formation_energy_with_fermi_level_in_mid_gap_eV": 1.45, "growth_for_these_energies": {"favours_the_defect": "most", "chemical_potentials_from_elements_at_0_K_eV": {"V": -1.28, "Sn": -0.22}, "in_equilibrium_with": ["solid MgSnAs₂ from the Materials Project", "solid Mg₃As₂ from the Materials Project", "solid MgAs₄ from the Materials Project", "solid VAs from the Materials Project"]}, "unpaired_electrons": {"+1": 0, "0": 1, "-1": 2}, "capture_of_a_carrier": {"charge_before": 0, "captures": "electron", "zero_phonon_line_eV": 1.05, "relaxation_energy_eV": 0.17, "mean_phonon_energy_meV": 31, "huang_rhys_factor": 5.5, "classical_barrier_to_nonradiative_capture_eV": 1.13, "emission_peak_if_radiative_eV": 0.88, "emission_width_at_300_K_eV": 0.24}}, "structure": {"cell": {"a": 5.979, "c": 11.294}, "sites": [["Mg", "2a", 0, 0, 0], ["Mg", "2c", 0, 0.5, 0.25], ["Sn", "2b", 0, 0, 0.5], ["Si", "2d", 0, 0.5, 0.75], ["As", "8g", 0.2297, 0.268, 0.8665]], "relaxed_in": "r²SCAN+rVV10", "starting_structure": "a calculated one from the Open Quantum Materials Database"}, "ground_state": {"method": "r²SCAN+rVV10", "program": "our DFT code", "energy_above_hull_meV_per_atom": 3, "magnetic_order": "none"}, "notes_on_the_results": {"notes": ["Aligned by the mean electrostatic potential, HSE06's valence-band top lies 0.19 eV below r²SCAN+rVV10's, and its conduction-band bottom 0.12 eV above r²SCAN+rVV10's, whose gap is 1.58 eV with the supercell's settings. These values leave out spin–orbit coupling, which narrows the ground state's gap by 0.06 eV. Unless it is said below, a deep level stays put while those edges move, so its depth changes by that edge's shift.", "At a charge of +1, it has 4 As at 2.37 Å, where Sn had 4 As at 2.61 Å. At a charge of 0, with one unpaired electron and 79% of the atoms' spin on one V, it has 4 As at 2.41 Å, where Sn had 4 As at 2.61 Å. At a charge of −1, with two unpaired electrons and 88% of the atoms' spin on one V, it has 4 As at 2.46 Å, where Sn had 4 As at 2.61 Å.", "These energies put the crystal 3 meV per atom above its competing phases of other formulas, which is within the functional's error, so it is taken as level with them, which narrows the chemical potentials' range or fixes them.", "At a charge of 0 the defect can capture an electron from the conduction-band bottom, which frees 1.05 eV. The atoms then move, by 1.6 amu^½ Å in mass-weighted distance, and give 0.17 eV to phonons, so the emission peaks at 0.88 eV. Of that relaxation, 0.05 eV is the correction for the cell's size, mostly for the ions' polarisation beyond it. The motion and its forces are only those within the cell. By the forces that set off that motion, the phonons' mean energy is 31 meV, and so the Huang–Rhys factor is 5.5. That makes the band 0.17 eV wide at half its height in the cold, and 0.24 eV at 300 K. The two states' parabolas cross 1.1 eV up, which is the classical barrier to capture without light. Any error in HSE06's gap passes into these energies. Stiff modes rule the phonons' mean energy, so the Huang–Rhys factor is a lower bound. This isn't the light of a transition within V's own d or f shells, which wasn't calculated. In our tests in GaN, this method's emission peaks were 0.15 to 0.9 eV too low.", "With the Fermi level at the valence-band top, the formation energy is 7.34 eV at a charge of −3. By these runs that charge is never stable, and in a larger cell the defect may not keep it.", "The level (+1/0) lies inside r²SCAN's own valence band, and would leave the gap if it moved with that edge to HSE06's. Only the nearest neighbours are listed, so longer bonds may be left out."]}, "run_times": {"this_property": ["Our DFT code, r²SCAN single point, 2 runs (8 atoms): 8 s (4×4×4 k-mesh) and 13 s (200 k-points) on 4 vCPUs (AMD EPYC).", "Our DFT code, r²SCAN single point with band energies, 2 runs (8 atoms, 4×4×4 k-mesh): 10 s (bands at 18 k-points) and 19 s (bands at 62 k-points) on 4 vCPUs (AMD EPYC).", "Our DFT code, HSE06 single point with band energies (8 atoms, 4×4×4 k-mesh, bands at 3 k-points): 59 s on 16 vCPUs (AMD EPYC).", "Our DFT code, r²SCAN single point with band energies (8 atoms, 5×5×5 k-mesh, bands at 4 k-points): 9 s on 4 vCPUs (AMD EPYC).", "Our DFT code, r²SCAN DFPT Γ-point phonons, permittivity and Born charges with their ground state (8 atoms, 75 k-points, 7×7×7 k-mesh for the density and further k-points of its own for the field's response): 69 s on 16 vCPUs (AMD EPYC).", "pydefect, finite-size charge corrections, 29 runs: 2 to 3 s each on 4 vCPUs (AMD EPYC), summing to 64 s.", "Its runs, timed or not, include those on the perfect crystal, and any on an element, but not those behind its hull of competing phases."]}}